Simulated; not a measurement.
{"formula": "KF", "space_group": "Fm-3m", "property": "sound speeds, the Debye temperature, and rough estimates of the thermal conductivity", "method": {"name": "Christoffel's equation for sound, starting from the crystal as relaxed in r²SCAN+rVV10", "program": "dft", "run_in": "r²SCAN+rVV10", "by_quantity": ["Debye temperature, longitudinal speed of sound, transverse speed of sound: r²SCAN+rVV10, from the elastic constants"], "in_general": "The elastic constants, from strained cells in the ground state's own method, give the speeds and the Debye temperature. Cahill's model gives the conductivity of a glass, and Slack's formula a rough one for the crystal, with no scattering calculated and the anharmonicity guessed from Poisson's ratio. In our test on 51 measured crystals, with r²SCAN's elastic constants, Slack's was typically off by a factor of 2.6, either way. The ground state's own program gives the stresses. Our own scripts fit the elastic constants to them, and apply the published formulas."}, "values": {"longitudinal_sound_speed_of_a_polycrystal_in_km/s": 4.89, "shear_sound_speed_of_a_polycrystal_in_km/s": 2.67, "Debye_mean_of_the_sound_speeds_in_km/s": 2.88, "highest_sound_speed_in_any_direction_in_km/s": 5.71, "lowest_sound_speed_in_any_direction_in_km/s": 2.11, "acoustic_impedance_of_a_polycrystal_in_MRayl": 12.8, "Debye_temperature_from_the_elastic_constants_in_K": 325, "least_lattice_thermal_conductivity_at_300_K_by_Cahill's_model_in_W/(m_K)": 0.75, "lattice_thermal_conductivity_at_300_K_by_Slack's_formula_in_W/(m_K)": 6.0}, "structure": {"cell": {"a": 5.28}, "sites": [["K", "4a", 0, 0, 0], ["F", "4b", 0.5, 0.5, 0.5]], "relaxed_in": "r²SCAN+rVV10", "starting_structure": "a measured one from the Crystallography Open Database"}, "notes_on_the_results": {"notes": ["Sound, from the elastic constants by the DFT code's r²SCAN+rVV10: in a polycrystal 4.89 km/s lengthwise and 2.67 in shear, from a bulk modulus of 37.9 GPa, a shear modulus of 18.7 GPa and a density of 2.62 g/cm³. Its acoustic impedance is 12.8 MRayl.", "The three waves' speeds in km/s are 5.71, 2.11 and 2.11 along a. Over all directions they range from 2.11 to 5.71.", "Debye temperature: 325 K, from a mean speed of 2.88 km/s, which is over the single crystal's directions and weights the slowest waves most.", "Cahill's model gives 0.75 W/(m K) at 300 K for the conductivity that its lattice would have as a glass, which is roughly the least that it could have.", "Slack's formula gives 6 W/(m K) at 300 K, for 2 atoms in the primitive cell and a Grüneisen parameter of 1.70, which is only guessed from Poisson's ratio, 0.29. No scattering of phonons was calculated."]}, "run_times": {"this_calculation": ["r²SCAN+rVV10 relaxation in a fixed cell for the elastic constants, 2 runs (2 atoms, 8×8×8 k-mesh, 1 step): 3 s each on 4 vCPUs (Intel Xeon)."]}}